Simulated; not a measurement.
{"formula": "CaNi4Ir2", "space_group": "I4/mmm", "property": "magnetic ground state among collinear orders", "method": {"name": "r²SCAN", "program": "dft", "known_error": "On metals of V to Ni other than oxides and halides in our tests, it told rightly whether a magnet has a net moment or is an antiferromagnet in 82 of 96, made strong magnets' net moments 14% too large on average, and gave moments to 13 of 22 that have no magnetic order. Its competing phases and elements may have used any of our builds. Put on one zero, their energies agreed within 0.13 meV per atom in nine of ten, but about one magnetic run in fifty ended in another state."}, "notes": ["The moments are spins alone, and a site's is that within a sphere whose radius is about 0.4 of its atom's shortest bond.", "The values with spin–orbit coupling rest on a further run, with no atom moved and the spins started along c. All the others leave it out.", "Plain r²SCAN's moments in the antiferromagnetic metals that we tested were about right where the measured ones are large, but 1 to 2 μB too high where those are about 2 μB or less. Plain r²SCAN also gives moments, small or large, to many metals that have no magnetic order."], "caution": "Some of these results are doubtful; see the notes after them.", "values": {"magnetic_order": "antiferromagnetic", "kind_of_order_is_decided_in_this_method": false, "net_moment_μB_per_formula_unit": 0.0, "site_moments_μB": {"Ni": [0.35, -0.35]}, "with_spin_orbit": {"sizes_of_spin_moments_μB": {"Ni": 0.23}}, "without_it_on_the_same_k_points": {"sizes_of_spin_moments_μB": {"Ni": 0.33}}, "list_of_orders": [{"order": "the ground state's order (spins opposed in all of the Ni–Ni pairs at 2.72 Å)", "energy_meV_per_magnetic_atom": -1.1}, {"order": "no moments", "energy_meV_per_magnetic_atom": 0}]}, "structure": {"cell": {"a": 6.167, "c": 5.057}, "sites": [["Ca", "2a", 0, 0, 0], ["Ni", "8h", 0.3069, 0.3069, 0], ["Ir", "4d", 0, 0.5, 0.25]], "relaxed_in": "r²SCAN", "starting_structure": "a calculated one from the Alexandria database"}, "ground_state": {"method": "r²SCAN", "program": "dft", "energy_above_hull_meV_per_atom": 102}, "notes_on_the_results": {"notes": ["By their coarse meshes of k-points, the list's energies can be several meV off.", "The magnetic order is undecided, since the lowest states are too close to rank with confidence. The values are for one of them. Spins are parallel out to 2.38 Å, and opposed in all of the Ni–Ni pairs at 2.72 Å and in none at 3.37 Å. The spins form alternating (001) layers, 2.5 Å apart. Only some starts reach its moments, and DFT often gives such a metal moments that the real one lacks, so this one's may not be real.", "This is the lowest state found from 14 collinear starts. The list's distances and energies, per Ni, are from rougher runs with fewer k-points, on the structure relaxed from parallel spins. With the two compared states relaxed and with the full k-points, this state lies 1.2 meV per Ni below the state without moments."]}}